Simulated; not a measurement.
{"formula": "RbNpO4", "space_group": "P2_1/c", "property": "spin–orbit splittings at the band edges", "method": {"name": "r²SCAN with spin–orbit coupling", "program": "dft", "known_error": "In our tests on 11 semiconductors with no atom heavier than tellurium, r²SCAN's split-off energies were typically 5% under the measured ones (in Carrier and Wei, arXiv:cond-mat/0403409), while its gaps are usually too narrow, and its spin splittings have had only one test against measurement (Sakano et al., arXiv:1205.3005)."}, "notes": ["The bands, and so the gap, were made self-consistent with spin–orbit coupling, with no atom moved.", "The crystal has an inversion, which with time reversal keeps every level twofold, so no band's spins are split.", "Coordinates of k are in the reciprocal axes of the conventional cell.", "The remaining notes are on the crystal's structure and ground state.", "Where empty 5f levels set the gap, that in r²SCAN can be far narrower than a hybrid functional's, and we haven't tested it against measurement.", "With spin–orbit coupling a gap in r²SCAN is usually too narrow, so it needn't be nearer the real one than the gap without."], "caution": "Some of these results are doubtful; see the notes after them.", "structure": {"cell": {"a": 6.273, "b": 5.939, "c": 5.615, "beta": 91.84}, "sites": [["Rb", "2a", 0, 0, 0], ["Np", "2d", 0.5, 0, 0.5], ["O", "4e", 0.2228, 0.0892, 0.5247], ["O", "4e", 0.4172, 0.6796, 0.7207]], "relaxed_in": "r²SCAN", "starting_structure": "a calculated one from the Alexandria database"}, "values": {"r²SCAN_gap_without_the_coupling_eV": 1.47, "r²SCAN_gap_with_the_coupling_eV": 1.02, "valence_top_at": "Γ", "conduction_bottom_at": "zone-boundary point k = (0.5, 0, 0)", "valence_spin_splitting_meV": 0, "valence_spin_splitting_coefficient_α_eV_Å": 0, "conduction_spin_splitting_meV": 0, "conduction_spin_splitting_coefficient_α_eV_Å": 0}, "ground_state": {"method": "r²SCAN", "program": "dft", "energy_above_hull_meV_per_atom": 26, "magnetic_order": "none"}, "notes_on_the_results": {"notes": ["Without the coupling, the valence edge at Γ has three levels within 696 meV. With it, the second pair of levels there lies 315 meV lower than the first, and the third 1.02 eV lower. The closest fit to one threefold level has a split-off energy of 616 meV. That doesn't count as a value, since levels so far apart may be unrelated, and fit by chance.", "Without the coupling, the conduction edge isn't a threefold level that lies clear of the other bands, so it gets no split-off energy.", "The remaining notes are on the crystal's structure and ground state.", "Another structure of this formula, one built by analogy with a form of BaNpO₄, in space group P2_1/c too but with its atoms arranged differently, lies 16 meV per atom below the crystal."]}, "run_times": {"this_property": ["r²SCAN+SOC single point with band energies (12 atoms, 48 k-points, with a search for the band edges over many further k-points): 79 s on 16 vCPUs (AMD EPYC)."]}}